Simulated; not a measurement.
{"formula": "Cu2Ga2SeS3", "space_group": "C2", "property": "surface energy and band edges", "of": {"face": "(1 1 -1)", "terminations": ["CuGaSeS, with GaS2 at 1.88 Å beneath it as cut", "Cu, with GaS2 at 0.12 Å beneath it as cut"]}, "method": {"name": "r²SCAN on a slab, with HSE06 for the band edges that are marked so", "program": "dft", "known_error": "In our tests on ten faces, ionisation energies were on average 0.4 eV off in HSE06 and 0.8 in r²SCAN, and up to 1.1 and 1.7 too low (MgO), and seven faces' affinities 0.3 and 0.4 eV off on average, and up to 0.9 and 1.2; the surface energy is untested."}, "notes": ["The cut breaks 4.9 Cu–S (2.29 Å), 2.5 Ga–S (2.30 Å) and 2.5 Ga–Se (2.40 Å) bonds per nm², for the two new faces together.", "The slab's two sides differ, so its energy and stress are their means, and any pair of numbers is in the order of the terminations.", "The slab is bare and stoichiometric. A learned potential (PET-OMat) chose its cut and starting positions, from which r²SCAN relaxed it, with its middle held. A reconstruction may have been missed.", "The remaining notes are on the crystal's structure and ground state.", "r²SCAN puts Cu's and Ag's filled d levels too high, so such a compound's gap is typically 0.6 to 1.1 eV too narrow, and can close."], "structure": {"cell": {"a": 11.926, "b": 5.38, "c": 5.397, "beta": 116.67}, "sites": [["Cu", "4c", 0.1324, 0, 0.8679], ["Ga", "4c", 0.1267, 0.4804, 0.3825], ["Se", "2a", 0, 0.7444, 0], ["S", "2b", 0, 0.2353, 0.5], ["S", "4c", 0.2498, 0.2355, 0.2522]], "relaxed_in": "r²SCAN", "starting_structure": "a calculated one from the Open Quantum Materials Database", "slab": {"atoms": 40, "thickness_A": 19.1, "surface_cell": {"a": 6.54, "b": 6.56, "gamma": 108.9}}}, "values": {"mean_surface_energy_J_per_m2": 0.51, "ionisation_energy_eV": [5.27, 5.26], "electron_affinity_eV": [4.2, 4.19], "ionisation_energy_hse06_eV": [5.93, 5.89], "electron_affinity_hse06_eV": [3.99, 3.95], "mean_tensile_surface_stress_averaged_over_directions_N_per_m": 0.4, "outer_atoms_move_out_from_slab_middle_A": [{"S": -0.03, "Cu": -0.54, "Ga": -0.55, "Se": 0.43}, {"Cu": -0.55}]}, "ground_state": {"method": "r²SCAN", "program": "dft", "energy_above_hull_meV_per_atom": 5, "magnetic_order": "none"}, "notes_on_the_results": {"notes": ["Another cut of this face gives 0.5 J/m², as the mean of its two sides."]}, "run_times": {"this_property": ["The learned potential PET-OMat, first guess at the structure, which DFT may not use (8 atoms): 13 s on 4 vCPUs (AMD EPYC).", "The learned potential PET-OMat, screening and relaxations of candidate slabs, 3 runs (at most 128 atoms): from 45 s (1 face) to 4.9 min (15 faces) on 16 vCPUs, summing to 6.6 min.", "r²SCAN single point, 9 runs (16 k-points, cell with vacuum): from 20 s (24 atoms) to 40 s (40 atoms) on 16 vCPUs (AMD EPYC), summing to 4.6 min.", "r²SCAN single point, 10 runs: from 12 s (8 atoms, 80 k-points) to 78 s (24 atoms, 16 k-points, cell with vacuum) on 4 vCPUs, summing to 5.4 min.", "r²SCAN relaxation in a fixed cell, 3 runs (24 atoms, 9 k-points, cell with vacuum): from 34 s to 78 s (both of those: 5 steps) on 4 vCPUs (Intel Xeon), summing to 2.8 min.", "r²SCAN relaxation in a fixed cell, 5 runs (9 k-points, cell with vacuum): from 19 s (24 atoms, 4 steps) to 43 s (40 atoms, 6 steps) on 16 vCPUs (AMD EPYC), summing to 2.7 min.", "r²SCAN single point with band energies, 4 runs (40 atoms, 16 k-points, cell with vacuum): from 57 s to 72 s (both of those: bands at 20 k-points) on 16 vCPUs (AMD EPYC), summing to 4.4 min.", "r²SCAN single point with band energies, 2 runs (8 atoms, bands at 1 k-point): 11 s (5×5×5 k-mesh) and 11 s (48 k-points) on 4 vCPUs (AMD EPYC).", "HSE06 single point (8 atoms, 5×5×5 k-mesh): 23 s on 16 vCPUs (AMD EPYC).", "HSE06 single point, 4 runs (24 atoms, cell with vacuum): from 4.2 min (4 k-points) to 6.2 min (6 k-points) on 16 vCPUs (AMD EPYC), summing to 21 min.", "Together these used 11 vCPU-hours.", "These runs were for 4 cuts of its faces together."]}}